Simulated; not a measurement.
{"fragment": "Co", "formula": "Co", "covered_by": "SiCl*, 11 in the cell, or 9.4 a nm²", "face": "CoSi(100)", "about": "Part of a network of reactions for the thermal atomic layer deposition of CoSi on itself. The slab was cut from the crystal at rev-vdW-DF2's lattice (a = 4.419 Å), and is 7.5 Å thick, with its lowest 50% of atoms held and Co and Si outermost. In rev-vdW-DF2 it had the lowest surface energy, by only 1 to 3%, of 29 endings of 6 low-index faces that aren't polar, each in its smallest cell, at chemical potentials midway between those of the film's equilibria with its two neighbouring solids. In rev-vdW-DF2's tests of this slab with Cl, CO and an adatom, a finer k-mesh than the energies' moved an energy of adsorption by up to 0.008 eV (0.5%), a wider cell (where the site was the same) by 0.005 eV (0.3%), and more held layers by 0.01 eV (0.7%), where the percentages are of those energies' mean size. The clean slab has no moment in rev-vdW-DF2, but r²SCAN+rVV10 has a magnetic state that is 20 meV an atom lower, which isn't used.", "method": "Plane-wave PAW DFT in our DFT code. rev-vdW-DF2 made the structures and vibrations, from starts that learned potentials proposed, and r²SCAN+rVV10, optB88-vdW and RPBE are single points on those structures. optB88-vdW is close kin to rev-vdW-DF2, so their agreement shows little. RPBE has no dispersion, so it binds large fragments too weakly, to the slab and to each other. A star marks what is adsorbed. Energies are electronic, with no zero-point energy unless they say so. PET-MAD ran with D3 dispersion. The slab is Co48Si48, with its lowest 48 atoms held, in a cell of 1.17 nm² by 25 Å, with a dipole correction. Its k-mesh is 2×2 shifted for structures and 3×3 for energies, which are extrapolated from a Gaussian smearing of 0.2 eV. Each energy had a search for lower electronic states. rev-vdW-DF2's also tested for a magnet, and the other methods have spin only where it found one. In a bond or a structure the slab's atoms are marked (s) and the layer's (l), and z is from the slab's highest atom under the layer alone. Atoms count as bonded within 1.22 times the sum of their covalent radii plus 0.1 Å, and hollows of different stacking aren't told apart. Wavenumbers are with the slab held still, so by the reduced mass the stretch of a bond to one of its atoms is too low, by up to about half where that atom is much the lighter. The layer is held still too, so the stretch of a heavy atom's bond to one of its light atoms can be several times too low. The layer's copies are spectators, and whatever the equation names is added to them. Every structure has that same count, which stay whole on the slab but are arranged anew, and its energy is taken against the layer alone, as its own search arranged it, which needn't be the lowest way. What is added can squeeze the spectators into the rest of a small cell, which can cost more than on a wide face at this coverage. Only a metal atom that is added, bare or in a complex, may bond to spectators, and not if one of its ligands is their like. Any other bond to one counts as another species, and so as another step. Whether such a layer would form, or last at a process's temperature, isn't tested here.", "the_layer_alone_in_rev-vdW-DF2": {"copies_by_their_bonds": {"Si to 2 Co and 3 Si": 5, "Si to 1 Co and 1 Si": 4, "Si to 3 Co and 2 Si": 1, "Si to 1 Co and 2 Si": 1}, "contacts_of_bonding_length_between_copies": {"Si–Si": 8}}, "known_errors": ["Against 9 binding energies of H, O and small molecules on Ru, Rh and Ir, derived from measurements, the mean absolute error was 0.33 eV (29% of the mean size) in rev-vdW-DF2, 0.49 (43%) in r²SCAN+rVV10, 0.33 (29%) in optB88-vdW and 0.29 (25%) in RPBE. In rev-vdW-DF2, all of them were too strong. RPBE's error is mostly that of NH₃ and two alkanes, which it binds too weakly or not at all. In rev-vdW-DF2, 7 differences between them of over 0.2 eV (0.61 on average) were 25% off, and 100% had the right sign. So rev-vdW-DF2 missed our pass mark (0.2 eV and 25%, with differences under 50% off and 85% right in sign). Trends between faces are barely tested. No measured case had a halogen, a precursor or a large ligand, or was on Mo or a compound.", "That check is of clean faces. Among spectators only two values were checked, water's binding among O on Ru and CO's barrier to burning among O on Rh (with 0.44 of a layer, against the measured 0.5), and the mean absolute error was 0.18 eV (20% of the mean size) in rev-vdW-DF2, 0.33 (37%) in r²SCAN+rVV10, 0.18 (21%) in optB88-vdW and 0.27 (30%) in RPBE. These are too few for a pass.", "A lower arrangement may exist. A fragment that is no step's reactant has seldom had such a start.", "Of 161 random states and tops on covered faces, a search twice as long from another seed found one lower by over 0.1 eV for 29 (18%), by 1.12 eV at most, and only a higher one for 25. It found one for 1 of the 2 that had none.", "In 14 random cases with no spin in the narrower cells, VASP's r²SCAN+rVV10 gave the saddles' heights over their two ends within 0.008 eV of this program's on average (1.0% of their mean size), and 0.04 eV at worst."], "search": "The learned potential PET-MAD relaxed 68 starts, and then 32 changes to the lowest. Some were set aside, as a spectator broke up (29 starts); a spectator rose out of contact with the slab (3 starts). Another learned potential relaxed the lowest again. DFT relaxed 3 of the proposed structures.", "reaction": "Co(solid) → Co*", "its_energy_eV": {"covered": {"rev-vdW-DF2": -0.56, "r²SCAN+rVV10": -0.47, "optB88-vdW": -0.46, "RPBE": -0.46, "range": "0.10 eV, 21% of their mean size (0.10 eV without RPBE)", "signs": "agree"}, "clean": {"rev-vdW-DF2": 1.12, "optB88-vdW": 1.08, "RPBE": 0.96}}, "rise_from_the_clean_face_eV": {"rev-vdW-DF2": -1.68, "r²SCAN+rVV10": -1.99, "optB88-vdW": -1.54, "RPBE": -1.42, "range": "0.57 eV, 34% of their mean size (0.45 eV without RPBE)", "signs": "agree"}, "in_rev-vdW-DF2": {"bonded": "Co to 3 Co and 2 Si; Co to a spectator's Si (×3); Co to a spectator's Cl", "bonded_on_the_clean_face": "Co to 3 Co and 2 Si", "bonds_to_the_slab_Å": {"Co1–Si(s)": [2.21, 2.24], "Co1–Co(s)": [2.6, 2.72, 2.79]}, "bader_charge_e": -0.44, "work_function_eV": {"the_layer_alone": 5.47, "with_it": 5.38}, "wavenumbers_cm-1": "212 253 277", "to_the_nearest_spectators_Å": ["Co1–Si(l) 2.18", "Co1–Si(l) 2.35", "Co1–Si(l) 2.36", "Co1–Cl(l) 2.41"], "structure_Å": "Co1 0.00 0.00 0.97; Co(s) -1.56 0.23 -1.10; Si(s) 0.58 -0.66 -1.05; Si(s) 0.08 1.92 -0.19; Co(s) -0.96 -2.37 0.04; Co(s) 2.36 1.04 -0.09; Si(l) 1.99 0.05 1.86; Si(l) -2.12 1.00 1.12; Si(l) 1.06 -2.10 1.13; Cl(l) -1.40 0.07 2.92"}, "notes": ["The solid metal has r²SCAN+rVV10's own change with spin, which is larger than rev-vdW-DF2's. So no energy against it is given in that method where the surface takes rev-vdW-DF2's."], "notes_on_the_results": {"doubts": ["Co* on the clean face has a moment, but r²SCAN+rVV10 would make the whole slab a magnet. So that method ran without spin, and its energy includes rev-vdW-DF2's change with spin, of -0.08 eV."]}, "run_times": ["a search for a fragment's layers with the learned potential PET-MAD (132 atoms): 4,840 s on 16 vCPUs (AMD EPYC).", "anneals by molecular dynamics, and relaxations with a learned potential, and not DFT (118 atoms): 111 s on one shared H100.", "relaxations with a learned potential, and not DFT, 2 runs (118 to 119 atoms): 1 to 2 s each on one shared H100.", "rev-vdW-DF2 relaxation of a slab in our DFT code, 7 runs (118 to 119 atoms): 95 to 535 s each on 16 vCPUs (AMD EPYC, Intel Xeon).", "rev-vdW-DF2 single point on a slab in our DFT code, with a search for lower electronic states, 3 runs (118 to 119 atoms): 34 to 902 s each on 16 vCPUs (AMD EPYC, Intel Xeon).", "a search for a fragment's poses with the learned potential PET-MAD (97 atoms): 108 s on 16 vCPUs (AMD EPYC).", "a search for a fragment's poses among spectators with the learned potential PET-MAD (119 atoms): 896 s on 16 vCPUs (Intel Xeon).", "r²SCAN+rVV10 single point on a slab in our DFT code, with a search for lower electronic states, 2 runs (118 to 119 atoms): 224 to 284 s each on 16 vCPUs (AMD EPYC, Intel Xeon).", "optB88-vdW single point on a slab in our DFT code, with a search for lower electronic states, 2 runs (118 to 119 atoms): 52 to 126 s each on 16 vCPUs (AMD EPYC).", "RPBE single point on a slab in our DFT code, with a search for lower electronic states, 2 runs (118 to 119 atoms): 49 to 67 s each on 16 vCPUs (AMD EPYC).", "rev-vdW-DF2 force constants of an adsorbate by finite differences in our DFT code (119 atoms): 145 s on 16 vCPUs (Intel Xeon)."]}